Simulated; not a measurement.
{"formula": "KF·2H2O", "space_group": "Pmc2_1", "property": "phonon spectrum", "method": {"name": "harmonic phonons by finite displacements in r²SCAN+rVV10", "program": "The DFT code for the forces and phonopy 4.13 for the interpolation, with our own scripts for the force constants and sums", "known_error": "In our tests of r²SCAN on insulators without moments, the highest optical frequency at Γ, without any longitudinal shift, was typically 1.3% from the measured one (91 crystals) and the entropy at 298 K 1.2% (62), with nine in ten within about 6 and 4%, but one soft polar mode was 30% too low."}, "notes": ["The force constants are from frozen waves at 10 distinct wavevectors, on a superlattice that is at least 13 Å across.", "The LO–TO splitting is from Born charges and ε∞ found by perturbation theory with r²SCAN.", "The optical frequencies at Γ are without the shift of the longitudinal modes.", "The sums over the modes are given whether or not the crystal survives to each temperature, and leave out anharmonicity and thermal expansion.", "An instability between the calculated wavevectors could be missed, as could a weak one to a uniform strain.", "The Debye temperature is that of a Debye spectrum with the same mean frequency, and can lie far from the usual one, which rests on the sound waves.", "The dispersion's lines are in the reciprocal axes of the conventional cell, and run from Γ up to the wave that doubles the primitive cell. A point with * is interpolated, which is least sure for the lowest branches, and can make a real mode imaginary. At ζ = 0 the longitudinal modes have their shift for that direction.", "Wavevectors q are in the reciprocal axes of the conventional cell.", "The remaining notes are on the crystal's structure and ground state.", "The gap in r²SCAN+rVV10 is typically 20 to 30% too narrow, by our tests."], "caution": "Some of these results are doubtful; see the notes after them.", "structure": {"cell": {"a": 4.054, "b": 5.099, "c": 8.654}, "sites": [["K", "2a", 0, 0.1093, 0], ["O", "2a", 0, 0.3009, 0.2903], ["O", "2b", 0.5, 0.2068, 0.6048], ["H", "2b", 0.5, 0.2739, 0.7106], ["H", "2b", 0.5, 0.3621, 0.5386], ["H", "4c", 0.1906, 0.4054, 0.3228], ["F", "2b", 0.5, 0.4028, 0.893]], "relaxed_in": "r²SCAN+rVV10", "starting_structure": "a calculated one from the Materials Project"}, "values": {"has_imaginary_modes": null, "highest_frequency_cm-1": 3602, "optical_frequencies_at_gamma_cm-1": [41, 73, 106, 115, 121, 122, 154, 159, 164, 165, 172, 190, 191, 198, 217, 242, 244, 262, 288, 292, 305, 581, 606, 614, 615, 628, 640, 696, 709, 759, 801, 811, 835, 1665, 1680, 1720, 1735, 3422, 3422, 3423, 3433, 3468, 3472, 3530, 3592], "highest_longitudinal_frequency_at_gamma_cm-1": 3602, "frequencies_at_zone_boundary_cm-1": {"q = (0, 0, 1/2)": [29, 29, 49, 49, 84, 84, 118, 118, 127, 127, 164, 164, 169, 169, 192, 192, 222, 222, 242, 242, 283, 283, 303, 303, 593, 593, 614, 614, 648, 648, 703, 703, 806, 806, 821, 821, 1672, 1672, 1729, 1729, 3422, 3422, 3427, 3427, 3489, 3489, 3575, 3575], "q = (1/2, 1/2, 0)": [50, 65, 66, 68, 99, 104, 105, 136, 143, 147, 161, 168, 176, 180, 180, 194, 202, 208, 260, 261, 276, 281, 284, 288, 588, 599, 604, 616, 700, 710, 731, 752, 754, 796, 842, 875, 1671, 1676, 1676, 1677, 3423, 3424, 3439, 3440, 3454, 3473, 3559, 3600], "q = (0, 1/2, 0)": [53, 56, 58, 62, 82, 88, 105, 106, 132, 141, 160, 165, 167, 167, 177, 200, 205, 226, 243, 244, 266, 290, 302, 312, 580, 597, 612, 614, 618, 651, 696, 711, 761, 807, 813, 827, 1666, 1678, 1721, 1743, 3422, 3422, 3429, 3443, 3465, 3472, 3543, 3596], "q = (0, 1/2, 1/2)": [54, 54, 68, 68, 82, 82, 105, 105, 142, 142, 158, 158, 166, 166, 187, 187, 207, 207, 243, 243, 285, 285, 309, 309, 591, 591, 612, 612, 628, 628, 705, 705, 801, 801, 810, 810, 1672, 1672, 1733, 1733, 3422, 3422, 3436, 3436, 3467, 3467, 3573, 3573], "q = (1/2, 0, 0)": [62, 80, 82, 96, 101, 110, 115, 116, 146, 148, 154, 155, 176, 177, 183, 198, 198, 206, 253, 265, 271, 286, 288, 290, 587, 594, 612, 621, 701, 706, 743, 745, 768, 804, 842, 877, 1670, 1677, 1678, 1681, 3422, 3432, 3440, 3441, 3454, 3473, 3559, 3601], "q = (1/2, 0, 1/2)": [72, 72, 96, 96, 99, 99, 115, 115, 152, 152, 153, 153, 173, 173, 190, 190, 198, 198, 264, 264, 280, 280, 288, 288, 600, 600, 605, 605, 704, 704, 754, 754, 777, 777, 863, 863, 1675, 1675, 1678, 1678, 3426, 3426, 3441, 3441, 3462, 3462, 3583, 3583], "q = (1/2, 1/2, 1/2)": [75, 75, 81, 81, 87, 87, 104, 104, 153, 153, 155, 155, 180, 180, 199, 199, 199, 199, 267, 267, 276, 276, 285, 285, 600, 600, 602, 602, 705, 705, 740, 740, 778, 778, 861, 861, 1674, 1674, 1676, 1676, 3423, 3423, 3440, 3440, 3462, 3462, 3582, 3582]}, "dispersion_cm-1": {"(ζ, 0, 0)": {"ζ = 0": [0, 0, 0, 41, 73, 106, 115, 121, 124, 154, 159, 165, 172, 180, 190, 191, 198, 217, 242, 262, 276, 288, 292, 305, 581, 606, 615, 619, 628, 640, 709, 759, 765, 804, 811, 835, 1665, 1680, 1720, 1735, 3422, 3423, 3433, 3468, 3472, 3481, 3530, 3592], "ζ = 1/4*": [36, 55, 76, 81, 89, 102, 107, 136, 138, 146, 146, 151, 177, 186, 187, 190, 195, 215, 259, 263, 269, 285, 287, 293, 585, 608, 609, 622, 661, 668, 731, 747, 770, 804, 826, 860, 1664, 1680, 1700, 1709, 3422, 3425, 3438, 3459, 3460, 3474, 3547, 3597], "ζ = 1/2": [62, 80, 82, 96, 101, 110, 115, 116, 146, 148, 154, 155, 176, 177, 183, 198, 198, 206, 253, 265, 271, 286, 288, 290, 587, 594, 612, 621, 701, 706, 743, 745, 768, 804, 842, 877, 1670, 1677, 1678, 1681, 3422, 3432, 3440, 3441, 3454, 3473, 3559, 3601]}, "(0, ζ, 0)": {"ζ = 0": [0, 0, 0, 41, 73, 106, 115, 121, 122, 156, 159, 164, 165, 189, 190, 195, 217, 226, 242, 243, 262, 289, 292, 314, 581, 606, 613, 615, 628, 651, 696, 709, 759, 801, 811, 841, 1666, 1680, 1720, 1744, 3422, 3422, 3423, 3448, 3472, 3483, 3530, 3602], "ζ = 1/4*": [37, 41, 47, 62, 70, 94, 107, 115, 115, 150, 165, 167, 167, 178, 188, 197, 206, 226, 241, 244, 265, 289, 298, 313, 581, 601, 613, 617, 622, 650, 696, 710, 760, 804, 812, 834, 1666, 1680, 1721, 1743, 3420, 3424, 3426, 3445, 3472, 3473, 3537, 3599], "ζ = 1/2": [53, 56, 58, 62, 82, 88, 105, 106, 132, 141, 160, 165, 167, 167, 177, 200, 205, 226, 243, 244, 266, 290, 302, 312, 580, 597, 612, 614, 618, 651, 696, 711, 761, 807, 813, 827, 1666, 1678, 1721, 1743, 3422, 3422, 3429, 3443, 3465, 3472, 3543, 3596]}, "(0, 0, ζ)": {"ζ = 0": [0, 0, 0, 41, 75, 115, 115, 121, 122, 154, 160, 164, 165, 172, 191, 198, 206, 220, 242, 243, 287, 288, 295, 305, 581, 606, 613, 615, 640, 658, 696, 709, 801, 806, 811, 835, 1665, 1682, 1722, 1735, 3422, 3422, 3423, 3433, 3468, 3521, 3545, 3592], "ζ = 1/4*": [16, 26, 38, 43, 68, 111, 116, 118, 121, 143, 163, 164, 165, 173, 186, 200, 211, 223, 242, 243, 284, 286, 298, 305, 585, 602, 614, 615, 642, 655, 698, 707, 803, 810, 811, 831, 1667, 1679, 1724, 1733, 3422, 3422, 3424, 3431, 3474, 3508, 3558, 3588], "ζ = 1/2": [29, 29, 49, 49, 84, 84, 118, 118, 127, 127, 164, 164, 169, 169, 192, 192, 222, 222, 242, 242, 283, 283, 303, 303, 593, 593, 614, 614, 648, 648, 703, 703, 806, 806, 821, 821, 1672, 1672, 1729, 1729, 3422, 3422, 3427, 3427, 3489, 3489, 3575, 3575]}}, "density_of_states": {"bin_width_cm-1": 200, "percent_of_modes": [34, 16, 3, 17, 5, 0, 0, 0, 8, 0, 0, 0, 0, 0, 0, 0, 0, 17, 0]}, "mean_frequency_cm-1": 981, "mean_frequency_by_element_cm-1": {"K": 127, "O": 347, "H": 1706, "F": 205}, "debye_temperature_of_the_mean_frequency_K": 1882, "widest_gap_cm-1": 1676, "branch_groups": [{"branches": 18, "range_cm-1": [0, 226], "kinetic_energy_percent": {"O": 46, "K": 32, "F": 18}}, {"branches": 6, "range_cm-1": [241, 314], "kinetic_energy_percent": {"O": 47, "F": 43}}, {"branches": 12, "range_cm-1": [580, 877], "kinetic_energy_percent": {"H": 97}}, {"branches": 4, "range_cm-1": [1664, 1744], "kinetic_energy_percent": {"H": 94}}, {"branches": 6, "range_cm-1": [3420, 3521], "kinetic_energy_percent": {"H": 94}}, {"branches": 2, "range_cm-1": [3530, 3602], "kinetic_energy_percent": {"H": 94}}], "zero_point_energy_meV_per_atom": 182.5, "vibrational_free_energy_meV_per_atom": {"50 K": 182, "100 K": 180, "200 K": 170, "298 K": 155, "600 K": 79, "1000 K": -64}, "vibrational_entropy_J_per_K_mol_atoms": {"50 K": 1.9, "100 K": 5.9, "200 K": 12.7, "298 K": 18.0, "600 K": 29.3, "1000 K": 39.0}, "isochoric_heat_capacity_J_per_K_mol_atoms": {"50 K": 3.6, "100 K": 7.8, "200 K": 11.9, "298 K": 14.3, "600 K": 17.9, "1000 K": 20.1}, "isochoric_specific_heat_at_298_K_J_per_g_K": 1.22, "mean_on_site_force_constant_N_per_m": {"K": 47, "O": 539, "H": 267, "F": 62}, "rms_displacement_along_one_axis_at_298_K_Å": null, "rms_displacement_along_one_axis_at_0_K_Å": null, "rms_displacement_by_axis_at_298_K_Å": null}, "measured": ["Measured: standard entropy 156 J/(mol K) for KF(H2O)2 (orthorhombic).", "Measured: standard entropy 36 cal/(mol K) for KF(H2O)2 (298 K).", "Measured: standard entropy 36 cal/(mol K) for KF(H2O)2, or 18.8 J/(K·mol of atoms) (298 K)."], "ground_state": {"method": "r²SCAN+rVV10", "program": "dft", "energy_above_hull_meV_per_atom": 0, "magnetic_order": "none"}, "notes_on_the_results": {"notes": ["The zone's boundary is listed only where a wave doubles the cell. The softest mode there has 44% of its kinetic energy on K, 32% on O and 20% on F, and moves the atoms mostly along a.", "A mode at Γ or on the zone's boundary is too soft, beside the calculation's noise, to be sure of its frequency or that it's real, so the displacements are unsettled and may be far off, and the sums at 50 to 200 K are less sure than the rest."]}, "run_times": {"this_property": ["r²SCAN+rVV10 single point, 31 runs (16 atoms, 64 k-points): 10 to 15 s each on 4 vCPUs (AMD EPYC), summing to 6.5 min.", "r²SCAN+rVV10 single point, 97 runs (32 atoms, 32 k-points): 5 to 16 s each on 16 vCPUs, summing to 14 min.", "r²SCAN+rVV10 single point, 49 runs (64 atoms, 16 k-points): 8 to 39 s each on 16 vCPUs, summing to 16 min.", "r²SCAN DFPT permittivity and Born charges with their ground state (16 atoms, 48 k-points, further k-points of its own for the field's response): 10 s on 16 vCPUs (AMD EPYC).", "phonopy, phonon spectrum and thermal properties from given force constants (16 atoms): 4 s on 4 vCPUs (AMD EPYC).", "phonopy, phonon density of states from given force constants (16 atoms): 2 s on 4 vCPUs (AMD EPYC).", "phonopy, phonon dispersion from given force constants (16 atoms): 2 s on 4 vCPUs (AMD EPYC).", "Together these used 8.5 vCPU-hours."]}}